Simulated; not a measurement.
{"formula": "MgSiO3", "space_group": "R-3", "property": "the elastic constants, and the bulk, shear and Young's moduli", "method": {"name": "small strains, starting from the crystal as relaxed in optB88-vdW", "program": "VASP 6.6.1", "run_in": "optB88-vdW", "as_run": ["VASP strained the relaxed crystal, in optB88-vdW."], "in_general": "The cell is strained slightly along each independent direction, its atoms are relaxed, and the elastic constants are read from the stresses, in the ground state's own method and magnetic order. The moduli are Hill's means for a dense polycrystal at 0 K. They say how a perfect crystal gives at first, and nothing of when it yields or breaks. Our DFT code, VASP or ABINIT gives the forces and stresses, and our own scripts fit the constants to them. Outside our DFT code they also relax the atoms, and they correct VASP's stress for its cutoff."}, "notes": ["VASP strained the relaxed crystal, in optB88-vdW."], "structure": {"cell": {"a": 4.772, "c": 13.633}, "sites": [["Mg", "6c", 0, 0, 0.1398], ["Si", "6c", 0, 0, 0.3427], ["O", "18f", 0.0116, 0.3805, 0.9261]], "relaxed_in": "optB88-vdW", "starting_structure": "a calculated one from the Materials Project"}, "values": {"bulk_modulus_in_GPa": 197, "shear_modulus_in_GPa": 124, "Young's_modulus_in_GPa": 307}, "notes_on_the_results": {"notes": ["Elastic constants in GPa (atoms relaxed under strains of about 1%, x along a and y in the plane of a and b): C₁₁ = 430, C₁₂ = 141, C₁₃ = 75.3, C₃₃ = 349, C₄₄ = 99.9, C₁₄ = 16.7, C₁₅ = 25.8.", "A polycrystal, by Hill's mean: bulk modulus 197 GPa, shear modulus 124 GPa, Young's modulus 307 GPa, Poisson's ratio 0.24."]}, "run_times": {"this_calculation": ["The learned potential PET-OMat, finite-difference Hessian to precondition DFT's relaxation, 4 runs (10 atoms): 9 to 10 s each on 4 vCPUs (Intel Xeon), summing to 37 s.", "VASP, optB88-vdW relaxation in a fixed cell for the elastic constants, 4 runs (10 atoms, 6×6×6 k-mesh): from 2.5 min (2 steps) to 4.2 min (3 steps) on 16 vCPUs, summing to 13 min.", "Together these used 3.4 vCPU-hours."]}}